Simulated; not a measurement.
{"formula": "Mg3Au2Zn", "space_group": "P4/mmm", "property": "Bader charges", "method": {"name": "r²SCAN, with Bader's analysis of the density", "program": "our DFT code", "known_error": "In our tests on over 100 crystals, our DFT code's and VASP's mean charges of an element differed by 0.01 e in the median, and by about 0.3 e at most, in perchlorates, where our DFT code's match a calculation with all the electrons."}, "notes": ["A Bader charge is not an oxidation state: in a salt it's usually smaller, and in an alloy it also counts how the atoms share the space.", "Our own script averages the atoms' charges, and gives any maximum of the density on a bond between two like atoms of a non-metal or metalloid to those atoms.", "Electrons between the atoms, as in an electride, count as an atom's unless the density has a maximum there.", "The values leave out spin–orbit coupling."], "caution": "The crystal's structure or ground state is in some doubt; see the notes after the results.", "structure": {"cell": {"a": 3.312, "c": 9.543}, "sites": [["Mg", "1a", 0, 0, 0], ["Mg", "2g", 0, 0, 0.3302], ["Au", "2h", 0.5, 0.5, 0.1693], ["Zn", "1d", 0.5, 0.5, 0.5]], "relaxed_in": "r²SCAN", "starting_structure": "a calculated one from the Alexandria database"}, "values": {"mean_charges_e": {"Mg": 1.6, "Au": -1.77, "Zn": -1.24}, "mean_basin_volumes_Å3": {"Mg": 5.9, "Au": 30.3, "Zn": 26.5}}, "ground_state": {"method": "r²SCAN", "program": "our DFT code", "energy_above_hull_meV_per_atom": 36, "magnetic_order": "none"}, "notes_on_the_results": {"notes": ["The remaining notes are on the crystal's structure and ground state.", "Another structure of this formula, one from Alexandria in space group Cmmm, lies 8 meV per atom below the crystal."]}, "run_times": {"this_property": ["Our DFT code, r²SCAN single point with Bader charges (6 atoms, 864 k-points): 14 s on 4 vCPUs (AMD EPYC)."]}}